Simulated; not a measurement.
{"formula": "CuSbS2", "space_group": "Pnma", "property": "the electronic and static permittivities, Born charges and optical vibrations at Γ", "method": {"name": "the dielectric response, starting from the crystal as relaxed in PBE", "program": "our DFT code", "run_in": "PBE", "as_run": ["Our DFT code calculated the response to a field and the vibrations at Γ by perturbation theory in PBE, for the relaxed crystal. The k-mesh may be coarse for the vibrations. It wasn't refined further, since a small error in their forces would change the static permittivity by under 4%."], "by_quantity": ["birefringence: PBE, of the electrons alone, at long wavelengths; in size", "refractive index: PBE, of the electrons alone, at long wavelengths"], "in_general": "Perturbation theory gives the electronic permittivity and, except in most magnets, the Born charges. Where it can't take the ground state's functional, another stands in. Harmonic vibrations give the ions' part. Against measurements, r²SCAN's electronic permittivity was typically 5% off (HSE06's 2%), at worst 31% high or 66% low, and the top frequency 3%. Across 120 crystals, r²SCAN's static permittivity was typically 4% off below 20, and 21% above. Our DFT code gives the electrons' response and force constants. A repeat uses VASP. Our own scripts take slopes where runs give only forces or Berry phases, impose symmetry and sum rules, find the modes, and apply Gonze and Lee's formulas.", "caveats": ["In our tests r²SCAN's ε∞ was 7% above measurement in GaAs, but 29% in Cu₂O, whose band edge has d states."]}, "notes": ["Our DFT code calculated the response to a field and the vibrations at Γ by perturbation theory in PBE, for the relaxed crystal. The k-mesh may be coarse for the vibrations. It wasn't refined further, since a small error in their forces would change the static permittivity by under 4%."], "caution": "Some of these results are doubtful; see the notes after them.", "values": {"electronic_permittivity": 14.16, "static_permittivity": 26.6, "refractive_index": 3.763, "birefringence": 0.239, "lowest_optical_vibration_at_Γ_in_cm⁻¹": 33, "highest_vibration_at_Γ_without_the_longitudinal_shift_in_cm⁻¹": 321, "highest_vibration_at_Γ_with_the_longitudinal_shift_in_cm⁻¹": 323}, "structure": {"cell": {"a": 6.139, "b": 3.833, "c": 14.5}, "sites": [["Cu", "4c", 0.2525, 0.25, 0.172], ["Sb", "4c", 0.2679, 0.25, 0.9365], ["S", "4c", 0.1264, 0.25, 0.3221], ["S", "4c", 0.3719, 0.25, 0.5975]], "relaxed_in": "PBE", "starting_structure": "a measured one from the Crystallography Open Database"}, "notes_on_the_results": {"notes": ["Electronic permittivity ε∞, with the ions held: 13.37 along a, 15.18 along b and 13.94 along c, with a mean of 14.16. Well below the gap and above the vibrations, the mean gives a refractive index of 3.763, and the birefringence is 0.239. Light that passes straight through the layers has indices of 3.656 and 3.896, which differ by 0.239. In PBE, whose gaps are usually too narrow, the least direct gap is only 0.83 eV, so the index and the figures that follow from it may be too large. In our tests r²SCAN's ε∞ was 7% above measurement in GaAs, but 29% in Cu₂O, whose band edge has d states.", "Born charges in e, as means over directions: Cu +0.76 (principal values +0.57, +0.78 and +0.92), Sb +3.56 (principal values +1.71, +3.84 and +5.13), S1 −1.98 (principal values −3.73, −1.54 and −0.68), S2 −2.34 (principal values −2.76, −2.33 and −1.93).", "Static permittivity, with the ions free and the cell held: 16.4 along a, 44.2 along b and 19.2 along c, with a mean of 26.6. For a field straight across the layers it is 19.2. Of the 12.4 that the ions add to the mean, 5.74 comes from the vibration at 59 cm⁻¹ (kinetic energy 47% Cu, 41% Sb and 12% S), 3.91 from that at 188 cm⁻¹ (73% S and 18% Cu) and 1.39 from that at 166 cm⁻¹ (77% S and 22% Sb). The polar vibrations' mean frequency, weighted by what each adds and taken over inverse squares, is 82 cm⁻¹.", "Optical vibrations at Γ, without the longitudinal shift, run from 33 to 321 cm⁻¹, and number 45. The lowest one's kinetic energy is 81% Sb and 14% S, and the highest one's 88% S and 12% Sb. With the field that a long polar wave brings, the highest frequency in any direction is 323 cm⁻¹."], "on_the_method": {"caveats": ["In PBE, whose gaps are usually too narrow, the least direct gap is only 0.83 eV, so the index and the figures that follow from it may be too large."]}}, "run_times": {"this_calculation": ["Our DFT code, PBE DFPT Γ-point phonons, permittivity and Born charges with their ground state (16 atoms, 80 k-points, 448-point k-mesh for the field's response in a reduced basis): 5.4 min on 16 vCPUs (AMD EPYC)."]}}